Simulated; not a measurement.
{"formula": "LaBi3Te6", "space_group": "P2_1/m", "property": "point defect", "of": {"defect": "Bi on La's site"}, "method": {"name": "DD-RSH-CAM supercell at one k-point, with the atoms held where r²SCAN+rVV10 left them after a search in PBEsol, and corrected for its size", "program": "VASP 6.6.1, with our DFT code for the band gap and the permittivities, and pydefect 0.10.1 for the correction"}, "notes": ["Charges from +2 to 0 were calculated, in a supercell of 60 atoms whose images lie 13.1 Å apart. There, at one mean-value k-point, away from Γ, VASP relaxed eleven defect structures with PBEsol, and then, with r²SCAN+rVV10, the best at each charge that the defect held. A relaxation stops, often at its first step in the second functional, once it is predicted to gain under 4 meV more in the first or 8 meV in the second, and that gain is counted. One that runs out of steps may have up to 50 meV left. The size correction (after Kumagai and Oba) uses a static permittivity of 25 to 43 by axis.", "Only the nearest neighbours are listed, so longer bonds may be left out.", "The remaining notes are on the crystal's structure and ground state.", "The ground state's band edges weren't searched for again with spin–orbit coupling, so its gap with that may be too wide. The ground state's two gaps alone don't show whether spin–orbit coupling has inverted the bands.", "Without spin–orbit coupling, the gap in r²SCAN+rVV10 of a compound of Pb, Bi or Po can be far wider than the real one, as it is in PbTe and Bi₂Te₃.", "With spin–orbit coupling a gap in r²SCAN+rVV10 is usually too narrow, unless the bands are inverted, so it needn't be nearer the real one than the gap without."], "caution": "Some of these results are doubtful; see the notes after them.", "structure": {"cell": {"a": 13.141, "b": 4.403, "c": 13.132, "beta": 110.34}, "sites": [["La", "2e", 0.1959, 0.25, 0.0437], ["Bi", "2e", 0.3423, 0.25, 0.4501], ["Bi", "2e", 0.6028, 0.25, 0.1483], ["Bi", "2e", 0.9598, 0.25, 0.6953], ["Te", "2e", 0.1217, 0.25, 0.4759], ["Te", "2e", 0.2342, 0.25, 0.8005], ["Te", "2e", 0.5626, 0.25, 0.3862], ["Te", "2e", 0.6011, 0.25, 0.9201], ["Te", "2e", 0.7577, 0.25, 0.7478], ["Te", "2e", 0.9721, 0.25, 0.1081]], "relaxed_in": "r²SCAN+rVV10", "starting_structure": "a calculated one from the Alexandria database"}, "values": {"host_band_gap_eV": 1.07, "stable_charges": [0], "further_charges_may_be_stable": true, "transition_levels": []}, "ground_state": {"method": "r²SCAN+rVV10", "program": "our DFT code", "energy_above_hull_meV_per_atom": 27, "magnetic_order": "none"}, "notes_on_the_results": {"notes": ["Those differ slightly, which adds to the error of any difference between the runs, and can by itself fail a check.", "VASP then ran DD-RSH-CAM on two of the defect's structures and on the perfect cell, with the atoms held. Those are the states that were stable in r²SCAN or might become so, and the hybrid hasn't tested any other charge. The valence-band top is the perfect cell's highest level, moved by r²SCAN's step from its k-point to the true top, and the gap of 1.1 eV is DD-RSH-CAM's by our DFT code. These values leave out spin–orbit coupling, which narrows the ground state's gap by 0.79 eV. DD-RSH-CAM's share of exact exchange falls from 100% at short range to 6% at long range, which is the inverse of the crystal's electronic permittivity, and is half way between at 0.4 Å.", "The defect is neutral at every Fermi level, with no level found in the gap. No positive state was found to be stable in the gap (though the crossing (+2/0) lies only 0.13 eV inside the valence band). No negative state was found to be stable in the gap.", "Counting from the valence-band top, the study from r²SCAN+rVV10's energies, in HSE06's gap of 1.1 eV, has no level in the gap.", "At a charge of 0, it has 7 Te at 3.00 to 3.64 Å, where La had 8 Te at 3.26 to 3.40 Å (of which 1 Te is now 3.69 Å away), and lies 0.4 Å off the site.", "No run was made at a negative charge, since the search stops where PBEsol shows no level of the defect's own for more electrons, so such a state isn't ruled out."], "on_the_method": {"known_error": "This sort of defect wasn't checked systematically, but donors' levels deeper than 0.1 eV were 0.4 eV from measured ones on average, and anion vacancies' 0.2 eV."}}, "run_times": {"this_property": ["Our DFT code, r²SCAN DFPT permittivity and Born charges with their ground state (20 atoms, 36 k-points, 256-point k-mesh for the field's response in a reduced basis): 14 min on 16 vCPUs (AMD EPYC).", "Our DFT code, RPA@r²SCAN dielectric matrix at one q-point with its ground state (20 atoms, 2 k-points, 2,972 empty bands, 100 eV screening cutoff): 4.3 min on 16 vCPUs (AMD EPYC).", "Our DFT code, DD-RSH-CAM single point (20 atoms, 18 k-points): 7.7 min on 32 vCPUs (Intel Xeon).", "Our DFT code, DD-RSH-CAM's screened stand-in single point with band energies (20 atoms, 18 k-points, bands at 5 k-points): 6.1 min on 32 vCPUs (Intel Xeon).", "Our DFT code, r²SCAN single point (20 atoms, 18 k-points): 17 s on 4 vCPUs (AMD EPYC).", "Our DFT code, r²SCAN single point (20 atoms, 56 k-points): 16 s on 16 vCPUs (AMD EPYC).", "Our DFT code, r²SCAN single point with band energies, 4 runs (20 atoms): from 13 s (36 k-points, bands at 4 k-points) to 28 s (18 k-points, bands at 45 k-points) on 16 vCPUs (AMD EPYC), summing to 90 s.", "Our DFT code, HSE06 single point with band energies (20 atoms, 18 k-points, bands at 3 k-points): 6.2 min on 32 vCPUs (AMD EPYC).", "Our DFT code, r²SCAN DFPT Γ-point phonons, permittivity and Born charges with their ground state (20 atoms, 36 k-points, 256-point k-mesh for the field's response in a reduced basis): 54 min on 16 vCPUs (AMD EPYC).", "Our DFT code, r²SCAN DFPT permittivity and Born charges with their ground state (20 atoms, 140 k-points, further k-points of its own for the field's response): 6.6 min on 16 vCPUs (AMD EPYC).", "pydefect, finite-size charge corrections, 8 runs: 2 to 3 s each on 4 vCPUs (Intel Xeon), summing to 17 s.", "Its runs, timed or not, include those on the perfect crystal, and the semilocal search for the defect's structures."]}}